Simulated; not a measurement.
{"formula": "CrMnFeSi", "space_group": "F-43m", "property": "magnetocrystalline anisotropy and orbital moments", "method": {"name": "r²SCAN with spin–orbit coupling, by second variation with a local stand-in for r²SCAN's exchange–correlation kernel in the spins' response", "program": "dft", "known_error": "We haven't tested its orbital moments against measurements."}, "notes": ["Orbital moments are means over a site's atoms, within atomic spheres, in second variation, and positive where parallel to the atom's spin.", "The finest k-mesh has 1,024 points, with 38 empty bands and a smearing of 0.1 eV.", "The remaining notes are on the crystal's structure and ground state.", "r²SCAN puts the magnetic metals Cr, Fe and Co too low in energy beside many of their compounds, so one that has been made can seem unstable, most of all where that element is among its competing phases.", "r²SCAN can give a metal moments that are too large, or that the real one lacks, and can choose the wrong order."], "values": {"anisotropy_constant_MJ_per_m3": null, "spin_magnetisation_T": 0.27, "orbital_moments_μB": {"spins along a": {"Cr": -0.007, "Mn": 0.013, "Fe": -0.011}}}, "structure": {"cell": {"a": 5.568}, "sites": [["Cr", "4a", 0, 0, 0], ["Mn", "4c", 0.25, 0.25, 0.25], ["Fe", "4d", 0.75, 0.75, 0.75], ["Si", "4b", 0.5, 0.5, 0.5]], "relaxed_in": "r²SCAN", "starting_structure": "a calculated one from the Open Quantum Materials Database"}, "ground_state": {"method": "r²SCAN", "program": "dft", "energy_above_hull_meV_per_atom": 177, "magnetic_order": "ferrimagnetic"}, "notes_on_the_results": {"notes": ["In the calculated order, spins are opposed in all of the Cr–Mn pairs at 2.41 Å. The real crystal's pattern can be another.", "Spin–orbit coupling is added to the collinear state by second variation. In r²SCAN the spin moments within atomic spheres are Cr 1.49, Mn −0.96, Fe 0.46 μB.", "The crystal and its order are cubic, so to second order in the coupling no direction is favoured. The fourth-order constant that is left isn't calculated. In a metal it is usually some hundredths of a MJ/m³, but can be much more where an atom has a large orbital moment."]}, "run_times": {"this_property": ["r²SCAN single point with force-theorem magnetic anisotropy (4 atoms, 1,024 k-points, spin-polarised): 28 s on 4 vCPUs (AMD EPYC)."]}}